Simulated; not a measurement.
{"formula": "TiO2", "space_group": "P4_2/mnm", "property": "the electronic and static permittivities, Born charges and optical vibrations at Γ", "method": {"name": "the dielectric response, starting from the crystal as relaxed in PBE", "program": "our DFT code", "run_in": "PBE", "as_run": ["Our DFT code calculated the response to a field and the vibrations at Γ by perturbation theory in PBE, for the relaxed crystal."], "by_quantity": ["birefringence: PBE, of the electrons alone, at long wavelengths; in size", "refractive index: PBE, of the electrons alone, at long wavelengths"], "in_general": "Perturbation theory gives the electronic permittivity and, except in most magnets, the Born charges. Where it can't take the ground state's functional, another stands in. Harmonic vibrations give the ions' part. Against measurements, r²SCAN's electronic permittivity was typically 5% off (HSE06's 2%), at worst 31% high or 66% low, and the top frequency 3%. Across 120 crystals, r²SCAN's static permittivity was typically 4% off below 20, and 21% above. Our DFT code gives the electrons' response and force constants. A repeat uses VASP. Our own scripts take slopes where runs give only forces or Berry phases, impose symmetry and sum rules, find the modes, and apply Gonze and Lee's formulas."}, "notes": ["Our DFT code calculated the response to a field and the vibrations at Γ by perturbation theory in PBE, for the relaxed crystal."], "caution": "Some of these results are doubtful; see the notes after them.", "values": {"electronic_permittivity": 7.85, "static_permittivity": null, "refractive_index": 2.801, "birefringence": 0.278, "lowest_optical_vibration_at_Γ_in_cm⁻¹": -108, "highest_vibration_at_Γ_without_the_longitudinal_shift_in_cm⁻¹": 770, "highest_vibration_at_Γ_with_the_longitudinal_shift_in_cm⁻¹": 770}, "structure": {"cell": {"a": 4.644, "c": 2.964}, "sites": [["Ti", "2a", 0, 0, 0], ["O", "4f", 0.3051, 0.3051, 0]], "relaxed_in": "PBE", "starting_structure": "a measured one from the Crystallography Open Database"}, "notes_on_the_results": {"notes": ["Electronic permittivity ε∞, with the ions held: 7.32 in the plane of a and b and 8.90 along c, with a mean of 7.85. Well below the gap and above the vibrations, the mean gives a refractive index of 2.801, and the birefringence is 0.278, with the higher index for a field along c.", "Born charges in e, as means over directions: Ti +6.72 (principal values +5.20, +7.23 and +7.74), O −3.36 (principal values −4.88, −3.87 and −1.33).", "The static permittivity is too unsure to count as a result. A vibration at Γ is imaginary, at 108i cm⁻¹, so in PBE the crystal would distort, unless zero-point motion or heat holds it. The ions' response holds only at a minimum. Moving the atoms along the vibration at 108i cm⁻¹ would lower the space group to P4_2nm. From the electrons and the real vibrations alone, the static permittivity would be 9.98 in the plane of a and b and 8.90 along c, with a mean of 9.62.", "Optical vibrations at Γ, without the longitudinal shift, in cm⁻¹: 108i*, 75i* (×2), 38i, 150, 354* (×2), 356, 417, 429 (×2), 469* (×2), 567, 770. Those marked * are infrared-active. The lowest one's kinetic energy is 60% O and 40% Ti, and the highest one's 100% O. With the field that a long polar wave brings, the polar vibrations reach 743 cm⁻¹ at most, so the highest frequency is still the 770 of one that isn't polar."], "on_the_method": {"caveats": ["The static permittivity is too unsure to count as a result. A vibration at Γ is imaginary, at 108i cm⁻¹, so in PBE the crystal would distort, unless zero-point motion or heat holds it."]}}, "run_times": {"this_calculation": ["Our DFT code, PBE DFPT Γ-point phonons, permittivity and Born charges with their ground state (6 atoms, 216 k-points, 288-point k-mesh for the field's response in a reduced basis): 3.0 min on 4 vCPUs (Intel Xeon)."]}}